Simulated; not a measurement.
{"formula": "SrSnF6", "space_group": "Fm-3m", "property": "point defect", "of": {"defect": "O on F's site"}, "method": {"name": "r²SCAN supercell at one k-point, searched from several starting structures in PBEsol, corrected for its size, and set against HSE06's band edges", "program": "VASP 6.6.1, with our DFT code for the band edges and the permittivity, and pydefect 0.10.1 for the correction", "known_error": "Twenty-four acceptors' levels were 0.26 eV from measured ones on average, and mostly too deep; formation energies were 0.5 eV off for Schottky and Frenkel pairs, nearly all in halides, and a like calculation of neutral oxygen vacancies was 0.8 eV off."}, "notes": ["Each charge's spin was chosen at a k-point that splits degenerate levels, and in PBEsol unless another came close there, so a higher one may be the true one. Only the nearest neighbours are listed, so longer bonds may be left out.", "The remaining notes are on the crystal's structure and ground state.", "The gap of a halide in r²SCAN is typically 25 to 35% too narrow, by our tests."], "caution": "Some of these results are doubtful; see the notes after them.", "structure": {"cell": {"a": 8.756}, "sites": [["Sr", "4a", 0, 0, 0], ["Sn", "4b", 0.5, 0.5, 0.5], ["F", "24e", 0.275, 0, 0]], "relaxed_in": "r²SCAN", "starting_structure": "a calculated one, made by putting other elements into a structure from the Materials Project or the Crystallography Open Database and relaxing it with the learned potential PET-OMat"}, "values": {"stable_charges": null, "transition_levels": null, "formation_energy_with_fermi_level_at_valence_band_top_eV": null, "formation_energy_with_fermi_level_in_mid_gap_eV": null}, "ground_state": {"method": "r²SCAN", "program": "our DFT code", "energy_above_hull_meV_per_atom": 16, "magnetic_order": "none"}, "notes_on_the_results": {"notes": ["Charges from +3 to −1 were calculated, in a supercell of 48 atoms whose images lie 10.7 Å apart. There, at one mean-value k-point, away from Γ, VASP relaxed 20 defect structures with PBEsol, and then, with r²SCAN, the best at each charge that the defect held. A relaxation stops, often at its first step in the second functional, once it is predicted to gain under 4 meV more in the first or 8 meV in the second, and that gain is counted. One that runs out of steps may have up to 50 meV left. The size correction (after Kumagai and Oba) uses a static permittivity of 4.3.", "The band edges are HSE06's, by our DFT code, 8.1 eV apart. Aligned by the mean electrostatic potential, HSE06's valence-band top lies 1.13 eV below r²SCAN's, and its conduction-band bottom 0.24 eV above r²SCAN's, whose gap is 6.72 eV with the supercell's settings. These values leave out spin–orbit coupling, which hardly changes the ground state's gap. Unless it is said below, a deep level stays put while those edges move, so its depth changes by that edge's shift.", "The defect's levels aren't settled, since at a charge of +3 and +2 the whole cell rearranged. Started from the same rearrangement, the perfect supercell gains nothing that matters in PBEsol, so the rearrangement is the defect's own, and reaches too far for this cell.", "The study goes on without counting those runs of the defect, so none of the numbers below is settled. That leaves no calculated state at a charge of +2, though one there may be stable. It may lie far lower, so any formation energy below may be far too high, and any charge beyond those that were calculated is a guess. As the Fermi level rises through the gap, the defect's charge goes from +1 to 0, then −1. (+1/0) lies 1.58 eV above the valence-band top and 6.51 eV below the conduction-band bottom. (0/−1) lies 5.09 eV above the valence-band top and 3.01 eV below the conduction-band bottom. A missing state could only deepen the acceptor level.", "At a charge of −1, it has 1 Sn at 1.90 Å and 1 Sr at 2.28 Å, where F had 1 Sn at 1.97 Å and 1 Sr at 2.41 Å, and lies 0.4 Å off the site. At a charge of 0, with one unpaired electron and 94% of the atoms' spin on one O, it has 1 Sn at 2.03 Å and 1 Sr at 2.51 Å, where F had 1 Sn at 1.97 Å and 1 Sr at 2.41 Å, and lies 0.3 Å off the site. At a charge of +1, with two unpaired electrons and 87% of the atoms' spin on one O, it has 1 Sn at 2.20 Å, 1 Sr at 2.64 Å and 1 F at 2.67 Å, where F had 1 Sn at 1.97 Å, 1 Sr at 2.41 Å and 1 F at 2.79 Å.", "Formation energy, not settled: 2.22 eV with the Fermi level in mid-gap (0.64 eV at the valence-band top and −0.79 eV at the conduction-band bottom), under the conditions of growth that favour the defect most, with chemical potentials, counted from the elements at 0 K, of −1.10 eV for O and −2.60 eV for F, in equilibrium with O₂ gas at 1000 K and 1 bar, solid Sr₂SnF₈ from Alexandria and solid SnO₂ from the Materials Project. Where the energy is below zero, the defect would form until it had moved the Fermi level.", "At a charge of −1 the defect can capture a hole from the valence-band top, which frees 5.09 eV. Its luminescence isn't settled, since its levels aren't, so these numbers are only for information. The atoms then move, by 4.2 amu^½ Å in mass-weighted distance, and give 1.74 eV to phonons, so the emission peaks at 3.35 eV. Of that relaxation, 0.64 eV is the correction for the cell's size, mostly for the ions' polarisation beyond it. The motion and its forces are only those within the cell. By the forces that set off that motion, the phonons' mean energy is 42 meV, and so the Huang–Rhys factor is 42. That makes the band 0.63 eV wide at half its height in the cold, and 0.78 eV at 300 K. The two states' parabolas cross 1.6 eV up, which is the classical barrier to capture without light. Any error in HSE06's gap passes into these energies.", "At a charge of +3 and +2 at least one starting structure didn't settle, or rearranged the whole cell, and is left out.", "These further numbers aren't settled. States at a charge of +3 and +2 aren't counted, since the whole cell rearranged. If they are counted, then by r²SCAN's own states, at +3, +2, +1, 0 and −1, (+2/+1) lies 0.26 eV above the valence-band top, and the uncounted state at a charge of +3 misses being stable by 2.42 eV. A carrier in a wide orbital is counted from its band edge there, and moves with it from r²SCAN to HSE06. The energy of so spread a hole depends on the cell. At its one k-point, the perfect crystal's highest filled level lies 0.04 eV below the valence-band top.", "The remaining notes are on the crystal's structure and ground state.", "The crystal lies 16 meV per atom above another structure of this formula, one from our own calculations in space group P4_2/m."]}, "run_times": {"this_property": ["Our DFT code, HSE06 single point (8 atoms, 3×3×3 k-mesh): 7 s on 16 vCPUs (AMD EPYC).", "Our DFT code, r²SCAN single point with band energies (8 atoms, 5×5×5 k-mesh, bands at 4 k-points): 7 s on 4 vCPUs (AMD EPYC).", "Our DFT code, r²SCAN DFPT Γ-point phonons, permittivity and Born charges with their ground state (8 atoms, 4×4×4 k-mesh, further k-points of its own for the field's response): 36 s on 4 vCPUs (AMD EPYC).", "pydefect, finite-size charge corrections, 24 runs: 2 to 3 s each on 4 vCPUs (AMD EPYC), summing to 50 s.", "Its runs, timed or not, include those on the perfect crystal, and any on an element, but not those behind its hull of competing phases."]}}